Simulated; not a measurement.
{"formula": "NaCaNbO4", "space_group": "Cmcm", "property": "band gap", "method": {"name": "HSE06, without phonons or spin–orbit coupling, but for the values that name the coupling", "program": "dft"}, "notes": ["Coordinates of k are in the reciprocal axes of the conventional cell."], "values": {"band_gap_eV": 5.7, "gap_type": "indirect", "valence_top_at": "zone-boundary point k = (0, 1, 0)", "conduction_bottom_at": "Γ", "least_direct_gap_eV": 5.83, "least_direct_gap_at": "Γ", "band_gap_with_spin_orbit_eV": 5.7}, "structure": {"cell": {"a": 6.149, "b": 9.592, "c": 7.144}, "sites": [["Na", "4c", 0, 0.3229, 0.25], ["Ca", "4a", 0, 0, 0], ["Nb", "4c", 0, 0.6484, 0.25], ["O", "8f", 0, 0.2396, 0.5434], ["O", "8g", 0.2436, 0.53, 0.25]], "relaxed_in": "r²SCAN", "starting_structure": "a calculated one from the Open Quantum Materials Database"}, "ground_state": {"method": "r²SCAN", "program": "dft", "energy_above_hull_meV_per_atom": 40, "band_gap_eV": 4.73, "magnetic_order": "none"}, "notes_on_the_results": {"notes": ["Spin–orbit coupling doesn't change the gap in r²SCAN on this structure, and so is taken not to change HSE06's."], "on_the_method": {"known_error": "In our tests on 35 oxides of early transition metals to which it gave over 4 eV, HSE06's gap was always wider than the measured one, mostly an edge of absorption, by 1.0 eV on average."}}, "run_times": {"this_property": ["HSE06 single point with band energies (14 atoms, 36 k-points, bands at 2 k-points): 15 s on 16 vCPUs (Intel Xeon).", "r²SCAN+SOC single point with band energies (14 atoms, 48 k-points, with a search for the band edges over many further k-points): 13 s on 16 vCPUs (Intel Xeon).", "Together these used 7.5 vCPU-minutes.", "Of these, the runs added for a study of the band edges with spin–orbit coupling (methods run: r²SCAN+SOC) used 3.5 vCPU-minutes.", "A calculation may also rest on runs that weren't added for it."]}}